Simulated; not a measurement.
{"series": "Pd through monolayer 1H-WSe₂ with no defect, under biaxial tension", "what_changes": "the strain", "about": "These values are gathered from the members' own records, and the series may have further members that aren't given here. A pair of members is compared in the methods that have both. The methods disagree on it if two put it in opposite orders, each by more than any stated margin, and it's otherwise too close to tell if one is within that margin. Signs are counted likewise. A percentage is null where the mean size is within the margin. Agreement between methods doesn't show that they're right.", "quantities": [{"quantity": "the barrier for one neutral atom to pass through, from where it lands on the upper face (0 where it falls into the opening; a low one can hide a deep trap, as it leaves out the energy to get away), in eV", "methods_and_checks": ["Plane-wave PAW DFT in our DFT code, on a neutral, free-standing sheet. r²SCAN+rVV10 (in TaS₂ and NbS₂, rev-vdW-DF2) relaxed the minima and paths, which the learned potential PET-MAD-S 1.6 proposed, and the other functionals are single points at its structures. The barriers are unchecked, as we found no measured one for a metal's passage through a known opening. Against related measurements, mostly on supported sheets or bulk crystals, r²SCAN+rVV10 missed two of our marks. Taking a top under the free atom's energy plus 0.3 eV as passable, it gave 4 of 5 reported outcomes (3 of them inferred with DFT's help), but not the only one that was blocked, Au at bilayer silica. For K on graphene it gave a binding 46% (0.46 eV) stronger, and a height just over 7% lower, than those on graphite, against marks of 25% and 7%. It met our marks on 6 bond lengths in graphene's holes (1.2% off on average; 4 are EXAFS fits of N-doped carbon powders) and on adatoms' sites and magnetism (5 of 6 right, but not Co's site). The search can miss a lower path or minimum. A second one, with other random starts and twice the effort, moved 5 of 58 random cases' barriers by over 0.1 eV: one down by 0.4 eV (53%), and four up by 8 to 14%. Another learned potential led DFT to a barrier over 0.1 eV lower in 2 of 27 (by 4 to 5%), and to such a deeper minimum in 1 of 28 (by 7% of its binding). Cells about twice as large moved 10 barriers by 0.05 eV on average (1.5% of their mean, but 45% of the smallest), and their binding energies by up to 7%, though the cases that depend most on the k-mesh weren't among them. In 4 cases VASP, on the same structures, differed by up to 0.02 eV in the barrier (at most 8%) and up to 0.13 eV in the binding energy (29% of that one)."], "members": [{"member": "0%", "r²SCAN+rVV10": 3.8, "HSE06+rVV10": 3.97, "rev-vdW-DF2": 3.73, "RPBE": 4.12}, {"member": "2%", "r²SCAN+rVV10": 2.87, "HSE06+rVV10": 3.11, "rev-vdW-DF2": 2.75, "RPBE": 2.97}, {"member": "4%", "r²SCAN+rVV10": 2.21, "HSE06+rVV10": 2.27, "rev-vdW-DF2": 2.22, "RPBE": 2.59}, {"member": "6%", "note": "In r²SCAN+rVV10 the cell's moment is 0 μB at the upper landing and 2 at the top, so the barrier assumes that the spin changes freely on the way.", "r²SCAN+rVV10": 1.46, "HSE06+rVV10": 1.49, "rev-vdW-DF2": 1.57, "RPBE": 1.91}], "agreement": {"margin": 0.1, "all methods": {"on_each_member's_sign": {"agree": 4, "disagree": 0}, "on_each_pair's_order": {"agree": 6, "disagree": 0}}, "HSE06+rVV10 against r²SCAN+rVV10": {"on_each_member's_sign": {"agree": 4, "disagree": 0}, "on_each_pair's_order": {"agree": 6, "disagree": 0}, "mean_difference": 0.125, "mean_absolute_difference_as_percent_of_the_mean_size": 4.8, "mean_absolute_difference_in_changes_between_members_as_percent_of_their_mean_size": 9.6}, "rev-vdW-DF2 against r²SCAN+rVV10": {"on_each_member's_sign": {"agree": 4, "disagree": 0}, "on_each_pair's_order": {"agree": 6, "disagree": 0}, "mean_difference": -0.0175, "mean_absolute_difference_as_percent_of_the_mean_size": 3.0, "mean_absolute_difference_in_changes_between_members_as_percent_of_their_mean_size": 10.0}, "RPBE against r²SCAN+rVV10": {"on_each_member's_sign": {"agree": 4, "disagree": 0}, "on_each_pair's_order": {"agree": 6, "disagree": 0}, "mean_difference": 0.313, "mean_absolute_difference_as_percent_of_the_mean_size": 12.1, "mean_absolute_difference_in_changes_between_members_as_percent_of_their_mean_size": 14.5}}}, {"quantity": "the atom's binding energy in the deepest minimum that was found at the opening with the sheet's atoms in their places, from the free atom (positive where it binds), in eV", "methods_and_checks": ["Plane-wave PAW DFT in our DFT code, on a neutral, free-standing sheet. r²SCAN+rVV10 (in TaS₂ and NbS₂, rev-vdW-DF2) relaxed the minima and paths, which the learned potential PET-MAD-S 1.6 proposed, and the other functionals are single points at its structures. The barriers are unchecked, as we found no measured one for a metal's passage through a known opening. Against related measurements, mostly on supported sheets or bulk crystals, r²SCAN+rVV10 missed two of our marks. Taking a top under the free atom's energy plus 0.3 eV as passable, it gave 4 of 5 reported outcomes (3 of them inferred with DFT's help), but not the only one that was blocked, Au at bilayer silica. For K on graphene it gave a binding 46% (0.46 eV) stronger, and a height just over 7% lower, than those on graphite, against marks of 25% and 7%. It met our marks on 6 bond lengths in graphene's holes (1.2% off on average; 4 are EXAFS fits of N-doped carbon powders) and on adatoms' sites and magnetism (5 of 6 right, but not Co's site). The search can miss a lower path or minimum. A second one, with other random starts and twice the effort, moved 5 of 58 random cases' barriers by over 0.1 eV: one down by 0.4 eV (53%), and four up by 8 to 14%. Another learned potential led DFT to a barrier over 0.1 eV lower in 2 of 27 (by 4 to 5%), and to such a deeper minimum in 1 of 28 (by 7% of its binding). Cells about twice as large moved 10 barriers by 0.05 eV on average (1.5% of their mean, but 45% of the smallest), and their binding energies by up to 7%, though the cases that depend most on the k-mesh weren't among them. In 4 cases VASP, on the same structures, differed by up to 0.02 eV in the barrier (at most 8%) and up to 0.13 eV in the binding energy (29% of that one)."], "members": [{"member": "0%", "r²SCAN+rVV10": 2.26, "HSE06+rVV10": 1.88, "rev-vdW-DF2": 1.96, "RPBE": 1.16}, {"member": "2%", "r²SCAN+rVV10": 2.4, "HSE06+rVV10": 2.02, "rev-vdW-DF2": 2.1, "RPBE": 1.3}, {"member": "4%", "r²SCAN+rVV10": 2.54, "HSE06+rVV10": 2.15, "rev-vdW-DF2": 2.23, "RPBE": 1.43}, {"member": "6%", "r²SCAN+rVV10": 2.67, "HSE06+rVV10": 2.27, "rev-vdW-DF2": 2.35, "RPBE": 1.56}], "agreement": {"margin": 0.1, "all methods": {"on_each_member's_sign": {"agree": 4, "disagree": 0}, "on_each_pair's_order": {"agree": 6, "disagree": 0}}, "HSE06+rVV10 against r²SCAN+rVV10": {"on_each_member's_sign": {"agree": 4, "disagree": 0}, "on_each_pair's_order": {"agree": 6, "disagree": 0}, "mean_difference": -0.387, "mean_absolute_difference_as_percent_of_the_mean_size": 15.7, "mean_absolute_difference_in_changes_between_members_as_percent_of_their_mean_size": 5.1}, "rev-vdW-DF2 against r²SCAN+rVV10": {"on_each_member's_sign": {"agree": 4, "disagree": 0}, "on_each_pair's_order": {"agree": 6, "disagree": 0}, "mean_difference": -0.307, "mean_absolute_difference_as_percent_of_the_mean_size": 12.5, "mean_absolute_difference_in_changes_between_members_as_percent_of_their_mean_size": 5.1}, "RPBE against r²SCAN+rVV10": {"on_each_member's_sign": {"agree": 4, "disagree": 0}, "on_each_pair's_order": {"agree": 6, "disagree": 0}, "mean_difference": -1.1, "mean_absolute_difference_as_percent_of_the_mean_size": 44.8, "mean_absolute_difference_in_changes_between_members_as_percent_of_their_mean_size": 2.9}}}]}